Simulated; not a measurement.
{"formula": "NaLiNi2F6", "space_group": "R3", "property": "electric field gradients and quadrupole couplings", "method": {"name": "r²SCAN+U (U = 2.4 eV on Ni)", "program": "our DFT code", "known_error": "In our tests on 74 crystals, none a known magnet or with a U, 83 quadrupole couplings lay typically 10% from the measured ones, but small ones can be far off, and in four salts with nearly degenerate d orbitals Fe's Mössbauer splittings were mostly 1.6 to 3 times too large."}, "notes": ["The gradients are for atoms at rest. Vzz is the tensor's principal value of largest size. A coupling is the size of eQVzz/h, for the isotope's tabulated quadrupole moment Q (Stone, IAEA, INDC(NDS)-0833, 2021). A site's number counts its element's sites in the structure's order.", "The gradients are those of the magnetic state, whose order, uneven filling of the orbitals or slight distortion can give a site a gradient or an asymmetry that the structure's symmetry forbids. Where it makes a site's atoms differ, the largest is given. An NQR line leaves out the hyperfine field of that order, which would split it.", "The remaining notes are on the crystal's structure and ground state.", "In our tests on five chlorides and bromides, the gap in r²SCAN with a U was up to 1.5 eV too narrow. We have tested no fluoride, whose gap may be several eV too narrow.", "r²SCAN+U can choose the wrong magnetic order, or give one to a crystal that really has none."], "caution": "Some of these results are doubtful; see the notes after them.", "values": {"sites": {"Na": {"Vzz_1e21_V_per_m2": 1.07, "asymmetry": 0.0, "Vzz_axis": "along c", "isotope": "23Na", "quadrupole_coupling_size_MHz": 2.7, "highest_NQR_line_MHz": 1.35}, "Li": {"Vzz_1e21_V_per_m2": 0.059, "asymmetry": 0.0, "isotope": "7Li", "quadrupole_coupling_size_MHz": 0.057, "highest_NQR_line_MHz": 0.029}, "Ni1": {"Vzz_1e21_V_per_m2": -0.11, "asymmetry": 0.0, "isotope": "61Ni", "quadrupole_coupling_size_MHz": 0.43, "highest_NQR_line_MHz": 0.215}, "Ni2": {"Vzz_1e21_V_per_m2": 0.078, "asymmetry": 0.0, "isotope": "61Ni", "quadrupole_coupling_size_MHz": 0.306, "highest_NQR_line_MHz": 0.153}, "F1": {"Vzz_1e21_V_per_m2": 7.87, "asymmetry": 0.5}, "F2": {"Vzz_1e21_V_per_m2": 9.4, "asymmetry": 0.04}}}, "structure": {"cell": {"a": 5.233, "c": 13.82}, "sites": [["Na", "3a", 0, 0, 0], ["Li", "3a", 0, 0, 0.487], ["Ni", "3a", 0, 0, 0.2837], ["Ni", "3a", 0, 0, 0.788], ["F", "9b", 0.0078, 0.3658, 0.5407], ["F", "9b", 0.0184, 0.6136, 0.0456]], "relaxed_in": "r²SCAN+U (U = 2.4 eV on Ni)", "starting_structure": "a calculated one from the Alexandria database"}, "ground_state": {"method": "r²SCAN+U", "program": "our DFT code", "energy_above_hull_meV_per_atom": 28, "magnetic_order": "ferrimagnetic"}, "notes_on_the_results": {"notes": ["The gradient at Ni1 and Ni2 is less sure than the known error says. In our repeats of gradients over 0.3 × 10²¹ V/m² that passed our other checks, our DFT code's and VASP's sizes differed by over a quarter at 17 of 48 sites of Ni and 12 of 44 of Ir, against 4% of all others.", "The remaining notes are on the crystal's structure and ground state.", "Its opposed Ni moments are equal, as in an antiferromagnet, and it counts as ferrimagnetic only because no symmetry relates their sites."]}, "run_times": {"this_property": ["Our DFT code, r²SCAN+U single point with electric field gradients (10 atoms, 7×7×7 k-mesh, spin-polarised): 56 s on 4 vCPUs (Intel Xeon)."]}}